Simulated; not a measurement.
{"formula": "SiBr2", "space_group": "C2/c", "property": "Bader charges", "method": {"name": "r²SCAN+rVV10, with Bader's analysis of the density", "program": "our DFT code", "known_error": "In our tests on over 100 crystals, our DFT code's and VASP's mean charges of an element differed by 0.01 e in the median, and by about 0.3 e at most, in perchlorates, where our DFT code's match a calculation with all the electrons."}, "notes": ["A Bader charge is not an oxidation state: in a salt it's usually smaller, and in an alloy it also counts how the atoms share the space.", "Our own script averages the atoms' charges, and gives any maximum of the density on a bond between two like atoms of a non-metal or metalloid to those atoms.", "The remaining notes are on the crystal's structure and ground state.", "In a crystal of molecules, the gap in r²SCAN+rVV10 was typically 35 to 45% narrower than by G₀W₀ in our tests."], "structure": {"cell": {"a": 18.222, "b": 10.004, "c": 14.162, "beta": 110.7}, "sites": [["Si", "8f", 0.1233, 0.2003, 0.4878], ["Si", "8f", 0.15, 0.3993, 0.4171], ["Si", "8f", 0.2187, 0.0356, 0.503], ["Br", "8f", 0.0097, 0.1138, 0.3927], ["Br", "8f", 0.073, 0.4386, 0.9341], ["Br", "8f", 0.1229, 0.2537, 0.6396], ["Br", "8f", 0.1323, 0.37, 0.2555], ["Br", "8f", 0.1977, 0.1369, 0.0881], ["Br", "8f", 0.2023, 0.0175, 0.8449]], "relaxed_in": "r²SCAN+rVV10", "starting_structure": "a measured one from the Crystallography Open Database"}, "values": {"mean_charges_e": {"Si": 1.33, "Br": -0.67}, "mean_basin_volumes_Å3": {"Si": 13.3, "Br": 41.2}}, "ground_state": {"method": "r²SCAN+rVV10", "program": "our DFT code", "energy_above_hull_meV_per_atom": 50, "magnetic_order": "none"}, "notes_on_the_results": {"notes": ["The basins leave out 5% of the cell, where the density is under 0.001 electrons per bohr³."]}, "run_times": {"this_property": ["Our DFT code, r²SCAN+rVV10 single point with Bader charges (36 atoms, 30 k-points): 21 s on 16 vCPUs (AMD EPYC)."]}}